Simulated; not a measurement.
{"fragment": "Co(PF3)4", "formula": "CoP4F12", "face": "CoSi₂(111)", "about": "Part of a network of reactions for the thermal atomic layer deposition of CoSi2 on itself. The slab was cut from the crystal at rev-vdW-DF2's lattice (a = 5.349 Å), and is 10.7 Å thick, with its lowest 50% of atoms held and Si outermost. In rev-vdW-DF2 it had the lowest surface energy of 18 endings of 9 low-index faces that aren't polar, each in its smallest cell, at chemical potentials midway between those of the film's equilibria with its two neighbouring solids. In rev-vdW-DF2's tests of this slab with Cl, CO and an adatom, a finer k-mesh than the energies' moved an energy of adsorption by up to 0.02 eV (1.6%), a wider cell (where the site was the same) by 0.01 eV (1.2%), and more held layers by 0.09 eV (7.5%), where the percentages are of those energies' mean size.", "method": "Plane-wave PAW DFT. rev-vdW-DF2 made the structures and vibrations, from starts that learned potentials proposed, and r²SCAN+rVV10, optB88-vdW and RPBE are single points on those structures. optB88-vdW is close kin to rev-vdW-DF2, so their agreement shows little, and RPBE has no dispersion, so it binds large fragments too weakly. A star marks what is adsorbed. Each fragment is alone in its cell on a clean face, where a film that grows is crowded and rough. Energies are electronic, with no zero-point energy unless they say so. The slab is Co48Si96, with its lowest 72 atoms held, in a cell of 1.49 nm² by 30 Å, with a dipole correction. Its k-mesh is 2×2 shifted for structures and 3×3 shifted for energies, which are extrapolated from a Gaussian smearing of 0.2 eV. Each energy had a search for lower electronic states. rev-vdW-DF2's also tested for a magnet, and the other methods have spin only where it found one. Free molecules and solids were relaxed in rev-vdW-DF2 too, in cells and meshes of their own, and each method has one cutoff for them and the slab. Atoms count as bonded within 1.22 times the sum of their covalent radii plus 0.1 Å, and hollows of different stacking aren't told apart. Wavenumbers are with the slab held still, so by the reduced mass the stretch of a bond to one of its atoms is too low, by up to about half where that atom is much the lighter.", "search": "The learned potential PET-MAD relaxed 112 starts, which were made by docking it at random sites. It then tried 96 changes to the lowest. Another learned potential relaxed 144 more starts. DFT relaxed 4 of the proposed structures.", "known_errors": ["Against 9 binding energies of H, O and small molecules on Ru, Rh and Ir, derived from measurements, the mean absolute error was 0.33 eV (29% of the mean size) in rev-vdW-DF2, 0.49 (43%) in r²SCAN+rVV10, 0.33 (29%) in optB88-vdW and 0.29 (25%) in RPBE. In rev-vdW-DF2, all of them were too strong. RPBE's error is mostly that of NH₃ and two alkanes, which it binds too weakly or not at all. In rev-vdW-DF2, 7 differences between them of over 0.2 eV (0.61 on average) were 25% off, and 100% had the right sign. So rev-vdW-DF2 missed our pass mark (0.2 eV and 25%, with differences under 50% off and 85% right in sign). Trends between faces are barely tested. No measured case had a halogen, a precursor or a large ligand, or was on Mo or a compound.", "In all 26 whole reactions that were checked against tabulated enthalpies (of metal halides, carbonyls and RuO₄), all four methods put the way from the gaseous precursor to the film too far uphill, by a mean 1.6 to 1.9 eV a molecule (47% to 57% of the mean size). Their spread doesn't show this error, and how it's shared among the steps is unknown.", "A random 75 early fragments were searched again, about three times as hard and from another seed. In rev-vdW-DF2 that found a state over 0.1 eV lower (3% of a mean formation energy) in 6 of them, by at most 0.8 eV. The larger ones among them had had about 50 to 65 starts on PET-MAD, where later ones have 112."], "first_starts_that_became_something_else_on_PET-MAD": {"Co(PF2)2(PF3)2* + 2 F*": 25, "Co(PF2)(PF3)3* + F*": 21, "Co(PF3)3* + PF3*": 9, "Co(PF2)(PF)(PF3)2* + 3 F*": 8, "others": 25}, "formation_energy_eV": {"reaction": "Co(solid) + 12 HF(g) + 4 PH3(g) → Co(PF3)4* + 12 H2(g)", "rev-vdW-DF2": -7.63, "r²SCAN+rVV10": -8.24, "optB88-vdW": -8.43, "RPBE": -4.32, "range": "4.11 eV, 57% of their mean size (0.80 eV without RPBE)", "signs": "agree"}, "in_rev-vdW-DF2": {"bonded": "Co to 1 Si", "bonds_to_the_slab_Å": {"Co1–Si(s)": [2.61]}, "own_bonds_Å": {"Co1–P3": 2.08, "F2–P3": 1.59, "P3–F4": 1.59, "P3–F5": 1.58, "Co1–P7": 2.08, "F6–P7": 1.59, "P7–F8": 1.58, "P7–F9": 1.59, "Co1–P11": 2.08, "F10–P11": 1.59, "P11–F12": 1.58, "P11–F13": 1.59, "Co1–P15": 2.1, "F14–P15": 1.57, "P15–F16": 1.57, "P15–F17": 1.57}, "bader_charge_e": -0.33, "bader_charges_e": {"Co1": -0.07, "F2": -0.79, "P3": 2.31, "F4": -0.82, "F5": -0.81, "F6": -0.79, "P7": 2.31, "F8": -0.81, "F9": -0.82, "F10": -0.82, "P11": 2.31, "F12": -0.81, "F13": -0.79, "F14": -0.78, "P15": 2.43, "F16": -0.78, "F17": -0.78}, "work_function_eV": {"clean": 5.15, "with_it": 5.28}, "largest_move_of_a_slab_atom_Å": 0.82, "wavenumbers_cm-1": "19 26 26 40 40 60 65 65 66 71 71 86 102 106 106 171 184 184 202 211 216 216 221 221 314 337 337 348 348 357 365 365 379 393 393 488 493 493 501 778 778 790 790 791 799 810 810 819 858 858 869", "poses_and_their_eV_above_it_on_the_structures_mesh": [["Co to 1 Si", 0.0], ["Co to 1 Si", 0.25]], "structure_Å": "Co1 0.00 0.00 3.43; F2 0.20 -2.85 4.71; P3 0.05 -2.07 3.33; F4 1.21 -2.85 2.58; F5 -1.18 -2.92 2.81; F6 2.36 1.60 4.71; P7 1.77 1.08 3.33; F8 3.12 0.44 2.81; F9 1.86 2.47 2.57; F10 -3.07 0.37 2.58; P11 -1.82 0.99 3.33; F12 -1.95 2.48 2.80; F13 -2.57 1.25 4.71; F14 1.23 -0.61 6.30; P15 0.00 0.00 5.53; F16 -0.09 1.37 6.30; F17 -1.14 -0.76 6.30; Si(s) 0.00 0.00 0.82"}, "notes_on_the_results": {"doubts": ["It moves an atom of the slab by 0.82 Å, so it doesn't simply lie on the face as that was cut."]}, "run_times": ["a search for a fragment's poses with the learned potential PET-MAD (161 atoms): 1,780 s on 16 vCPUs (AMD EPYC).", "relaxations with a learned potential, and not DFT (161 atoms): 36 s on one shared H100.", "rev-vdW-DF2 relaxation of a slab, 5 runs (144 to 161 atoms): 66 to 2,105 s each on 16 vCPUs (AMD EPYC).", "rev-vdW-DF2 single point on a slab, with a search for lower electronic states, 3 runs (144 to 161 atoms): 41 to 924 s each on 16 vCPUs (AMD EPYC).", "r²SCAN+rVV10 single point on a slab, with a search for lower electronic states, 2 runs (144 to 161 atoms): 256 to 297 s each on 16 vCPUs (AMD EPYC).", "optB88-vdW single point on a slab, with a search for lower electronic states, 2 runs (144 to 161 atoms): 76 to 115 s each on 16 vCPUs (AMD EPYC).", "RPBE single point on a slab, with a search for lower electronic states, 2 runs (144 to 161 atoms): 65 to 81 s each on 16 vCPUs (AMD EPYC).", "rev-vdW-DF2 force constants of an adsorbate by finite differences in the DFT code, 3 runs (161 atoms): 1,030 to 3,625 s each on 16 vCPUs (AMD EPYC, Intel Xeon)."]}